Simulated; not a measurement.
{"formula": "Sr2ScO4", "space_group": "I4/mmm", "property": "optical response and colour of a metal", "method": {"name": "r²SCAN", "program": "dft", "known_error": "In our tests on 21 metals, its reflectance near 633 nm missed the measured one by 4 percentage points in the median, but by 19 to 28 in copper, TiN and AuAl₂, and in an earlier test by 38 in VN."}, "notes": ["The spectrum is that of independent particles, without local fields or spin–orbit coupling. The free electrons' damping isn't calculated, but taken as 0.1 eV. The transitions between bands are smeared by 0.1 eV, and their lifetimes, which would smooth peaks and dips, are left out.", "A reflectance is a flat surface's at normal incidence, and the colour is that of its mirror reflection in daylight. They and ε are means over polarisations. The film is free-standing and has that mean ε, and the sunlight is AM1.5G. The sphere is far smaller than the wavelength, and a value for a range is a mean over photon energy. The dip is the lowest clear local minimum from 390 to 750 nm, and its place is only rough.", "These are the figures of the magnetic order that is given, and can change much with that order. The plasma energy and colour can be far off if the moments are false.", "The lowest plasmon is taken as the first energy at which ε₁ rises through zero with an ε₂ under 2, or under 5 if that zero is sharp. The strongest peak of energy loss can lie far higher.", "The remaining notes are on the crystal's structure and ground state.", "r²SCAN can give a metal moments that are too large, or that the real one lacks, and can choose the wrong order."], "caution": "The crystal's structure or ground state is in some doubt; see the notes after the results.", "structure": {"cell": {"a": 4.085, "c": 12.607}, "sites": [["Sr", "4e", 0, 0, 0.3598], ["Sc", "2a", 0, 0, 0], ["O", "4c", 0, 0.5, 0], ["O", "4e", 0, 0, 0.1673]], "relaxed_in": "r²SCAN", "starting_structure": "a calculated one from the Alexandria database"}, "values": {"unscreened_plasma_energy_of_free_electrons_eV": 1.24, "least_unscreened_plasma_energy_over_polarisations_eV": 1.16, "polarisation_of_plasmon_and_onset": "along c", "lowest_plasmon_eV": 1.45, "interband_onset_eV": null, "width_of_clear_window_above_plasmon_eV": 0.0, "reflectance_percent": {"450 nm": 4, "550 nm": 7, "633 nm": 27, "650 nm": 26}, "permittivity_at_633_nm": {"ε1": 0.58, "ε2": 0.43}, "dip_in_reflectance": {"wavelength_nm": 500, "reflectance_percent": 3}, "interband_ε2": {"0.5 eV": 8.5, "0.75 eV": 7.4, "1 eV": 5.6, "1.25 eV": 3.0, "1.5 eV": 1.4, "2 eV": 0.34, "3 eV": 0.02, "5 eV": 0.01}, "colour_CIELAB": {"L*": 41, "a*": 30, "b*": 28, "C*": 41}, "sunlight_absorbed_by_an_opaque_piece_percent": 76, "daylight_through_a_10_nm_film_percent": 97, "width_of_hyperbolic_range_eV": 0.35, "absorption_of_a_small_sphere_in_water_um2_per_um3": {"400 to 700 nm": 6.0, "700 to 1350 nm": 17}, "mean_interband_ε2_from_800_to_2500_nm": 4.9}, "ground_state": {"method": "r²SCAN", "program": "dft", "energy_above_hull_meV_per_atom": 111, "magnetic_order": "ferromagnetic"}, "notes_on_the_results": {"notes": ["The free electrons' plasma energy is 1.24 eV (1.2 across c and 1.4 along c). The plasmon is given for light polarised along c, where the crystal conducts best. With the transitions between bands, the lowest plasmon lies at 1.45 eV, where that polarisation's ε₁ rises through zero and ε₂, with the free electrons' part, is 1.9. By axis, the lowest plasmons are: 1.35 eV across c and 1.45 eV along c.", "Up to 8 eV, the mean ε₂ of the transitions between bands has local peaks of 2.9 at 1.6 eV and 4.2 at 6.8 eV. For light polarised along c, the ε₂ of the transitions between bands is already over 1 at 0.3 eV, the lowest energy that is looked at, so no onset is given. But it falls under 1 higher up. Counting only energies below 5 eV, it stays there longest from 1.92 eV, and that stretch ends at 5.82 eV. It is over 1 at the plasmon, so no clear window, in which it would stay under 1, opens there.", "At 633 nm, by axis, ε is 1.9 + 0.32i across c and −2.0 + 0.64i along c. Depending on the polarisation, it reflects 3% across c and 75% along c, a contrast of 72 points.", "Between 0.5 and 5 eV, a small sphere of it in water absorbs with its most prominent peak at 1.89 eV, where its cross-section for each volume is 46 μm² per μm³ and ε is −3.1 + 1.4i for the polarisation that absorbs most. The sphere's plasmon needs ε₁ near −3.5 and a small ε₂.", "From 1.79 eV to 2.14 eV the crystal is hyperbolic: ε₁ is negative for one polarisation and positive for another, and in both larger in size than ε₂. The loss matters least at 1.96 eV, where ε is 1.9 + 0.32i across c and −2.0 + 0.63i along c. Its lower end is set by the negative ε₁, and just beyond it ε is −4.1 + 4.1i along c. Its upper end is set by the negative ε₁, and just beyond it ε is −0.28 + 0.31i along c.", "The remaining notes are on the crystal's structure and ground state.", "The crystal's carriers and moments are those of holes in its anions' p bands. A functional without exact exchange spreads such holes too far, and so can a hybrid on the same symmetric structure. A real crystal would probably trap them, on single anions or in bonds between two, and not be a magnetic metal."]}, "run_times": {"this_property": ["r²SCAN single point with independent-particle optics (7 atoms, 800 k-points, 48 empty bands, k·p interpolation between the k-points, spin-polarised): 25 min on 4 vCPUs (AMD EPYC)."]}}